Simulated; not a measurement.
{"formula": "NaTeO2Cl", "space_group": "P2_1/m", "property": "spin–orbit splittings at the band edges", "method": {"name": "r²SCAN with spin–orbit coupling", "program": "dft", "known_error": "In our tests on 11 semiconductors with no atom heavier than tellurium, r²SCAN's split-off energies were typically 5% under the measured ones (in Carrier and Wei, arXiv:cond-mat/0403409), while its gaps are usually too narrow, and its spin splittings have had only one test against measurement (Sakano et al., arXiv:1205.3005)."}, "notes": ["The bands, and so the gap, were made self-consistent with spin–orbit coupling, with no atom moved.", "The crystal has an inversion, which with time reversal keeps every level twofold, so no band's spins are split.", "Coordinates of k are in the reciprocal axes of the conventional cell.", "The remaining notes are on the crystal's structure and ground state.", "The gap in r²SCAN is typically 20 to 30% too narrow, by our tests."], "structure": {"cell": {"a": 6.115, "b": 4.024, "c": 7.603, "beta": 101.53}, "sites": [["Na", "2e", 0.2014, 0.25, 0.4475], ["Te", "2e", 0.1607, 0.25, 0.8948], ["Cl", "2e", 0.5678, 0.25, 0.2885], ["O", "2e", 0.9315, 0.25, 0.055], ["O", "2e", 0.9756, 0.25, 0.676]], "relaxed_in": "r²SCAN", "starting_structure": "a calculated one, made by putting other elements into a structure from the Materials Project or the Crystallography Open Database and relaxing it with the learned potential PET-OMat"}, "values": {"r²SCAN_gap_without_the_coupling_eV": 3.61, "r²SCAN_gap_with_the_coupling_eV": 3.55, "valence_top_at": "near k = (0.38, 0, 0.25)", "conduction_bottom_at": "near k = (0.5, 0.33, −0.5)", "valence_spin_splitting_meV": 0, "valence_spin_splitting_coefficient_α_eV_Å": 0, "conduction_spin_splitting_meV": 0, "conduction_spin_splitting_coefficient_α_eV_Å": 0}, "ground_state": {"method": "r²SCAN", "program": "dft", "energy_above_hull_meV_per_atom": 23, "magnetic_order": "none"}, "notes_on_the_results": {"notes": ["Without the coupling, neither edge is a threefold level that lies clear of the other bands, so no split-off energy is given."]}, "run_times": {"this_property": ["r²SCAN+SOC single point with band energies (10 atoms, 48 k-points, with a search for the band edges over many further k-points): 13 s on 16 vCPUs (Intel Xeon)."]}}